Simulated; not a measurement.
{"formula": "Cs2CeBi2S6", "space_group": "C2/m", "property": "spin–orbit splittings at the band edges", "method": {"name": "r²SCAN with spin–orbit coupling", "program": "dft", "known_error": "In our tests on 11 semiconductors with no atom heavier than tellurium, r²SCAN's split-off energies were typically 5% under the measured ones (in Carrier and Wei, arXiv:cond-mat/0403409), while its gaps are usually too narrow, and its spin splittings have had only one test against measurement (Sakano et al., arXiv:1205.3005)."}, "notes": ["The bands, and so the gap, were made self-consistent with spin–orbit coupling, with no atom moved.", "The crystal has an inversion, which with time reversal keeps every level twofold, so no band's spins are split.", "Coordinates of k are in the reciprocal axes of the conventional cell.", "The remaining notes are on the crystal's structure and ground state.", "r²SCAN leaves the 4f electron of trivalent Ce at the Fermi level, which can make an insulator a metal. A partly filled 4f shell has several states in r²SCAN, and a calculation can end in one that is up to 0.1 eV per atom above the lowest."], "caution": "The crystal's structure or ground state is in some doubt; see the notes after the results.", "structure": {"cell": {"a": 7.072, "b": 12.265, "c": 8.535, "beta": 106.67}, "sites": [["Cs", "4g", 0, 0.1697, 0], ["Ce", "2c", 0, 0, 0.5], ["Bi", "4h", 0, 0.3326, 0.5], ["S", "4i", 0.2593, 0, 0.3162], ["S", "8j", 0.2255, 0.1626, 0.6842]], "relaxed_in": "r²SCAN+rVV10", "starting_structure": "a calculated one from the Alexandria database"}, "values": {"r²SCAN_gap_without_the_coupling_eV": 1.02, "r²SCAN_gap_with_the_coupling_eV": 0.92, "valence_top_at": "zone-boundary point k = (0, 0, 0.5)", "conduction_bottom_at": "near k = (0.67, 0, −0.17)", "valence_spin_splitting_meV": 0, "valence_spin_splitting_coefficient_α_eV_Å": 0, "conduction_spin_splitting_meV": 0, "conduction_spin_splitting_coefficient_α_eV_Å": 0}, "ground_state": {"method": "r²SCAN+rVV10", "program": "dft", "energy_above_hull_meV_per_atom": 9, "magnetic_order": "none"}, "notes_on_the_results": {"notes": ["Without the coupling, neither edge is a threefold level that lies clear of the other bands, so no split-off energy is given.", "The remaining notes are on the crystal's structure and ground state.", "Spin–orbit coupling narrows the gap in r²SCAN+rVV10 little, if at all. In our tests on such compounds of Pb, Bi or Po, that gap was typically 20 to 30% narrower than HSE06's, which may itself be too wide.", "Its Ce comes out tetravalent, with no moment, which is doubtful in a compound without N, O, F or Cl: in our tests Ce was trivalent in all 30 such compounds that had a gap and a measured structure, though most of their formulas ask for that. So the real crystal, if it exists, may have moments on Ce, and then a narrower gap or none, whatever the method's usual error."]}, "run_times": {"this_property": ["r²SCAN single point, 2 runs (11 atoms): 11 s (30 k-points) and 18 s (108 k-points) on 4 vCPUs (Intel Xeon).", "r²SCAN single point with band energies (11 atoms, 30 k-points, bands at 76 k-points): 9 s on 16 vCPUs (Intel Xeon).", "r²SCAN single point with band energies (11 atoms, 30 k-points, bands at 17 k-points): 15 s on 4 vCPUs (Intel Xeon).", "r²SCAN+SOC single point with band energies (11 atoms, 30 k-points, with a search for the band edges over many further k-points): 14 s on 16 vCPUs (Intel Xeon).", "Together these used 9.1 vCPU-minutes."]}}